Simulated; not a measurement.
{"formula": "NiAl", "space_group": "Pm-3m", "property": "the elastic constants, and the bulk, shear and Young's moduli", "method": {"name": "small strains, starting from the crystal as relaxed in revTPSS", "program": "VASP 6.6.1", "run_in": "revTPSS", "as_run": ["VASP strained the relaxed crystal, in revTPSS."], "in_general": "The cell is strained slightly along each independent direction, its atoms are relaxed, and the elastic constants are read from the stresses, in the ground state's own method and magnetic order. The moduli are Hill's means for a dense polycrystal at 0 K. They say how a perfect crystal gives at first, and nothing of when it yields or breaks. Our DFT code, VASP or ABINIT gives the forces and stresses, and our own scripts fit the constants to them. Outside our DFT code they also relax the atoms, and they correct VASP's stress for its cutoff."}, "notes": ["VASP strained the relaxed crystal, in revTPSS."], "caution": "Some of these results are doubtful; see the notes after them.", "values": {"bulk_modulus_in_GPa": 178, "shear_modulus_in_GPa": 81, "Young's_modulus_in_GPa": 211}, "structure": {"cell": {"a": 2.861}, "sites": [["Ni", "1a", 0, 0, 0], ["Al", "1b", 0.5, 0.5, 0.5]], "relaxed_in": "revTPSS", "starting_structure": "a measured one from the Crystallography Open Database"}, "notes_on_the_results": {"notes": ["Elastic constants in GPa (atoms relaxed under strains of about 2%): C₁₁ = 229, C₁₂ = 153, C₄₄ = 133.", "A polycrystal, by Hill's mean: bulk modulus 178 GPa, shear modulus 81.1 GPa, Young's modulus 211 GPa, Poisson's ratio 0.30. The crystal is so anisotropic that the mean is only a rough guide, since Reuss's and Voigt's bounds put the shear modulus between 66.9 and 95.2 GPa."]}, "run_times": {"this_calculation": ["The learned potential PET-OMat, finite-difference Hessian to precondition DFT's relaxation, 2 runs (2 atoms): 1 s each on 4 vCPUs (AMD EPYC).", "VASP, revTPSS relaxation in a fixed cell for the elastic constants, 2 runs (2 atoms, 28×28×28 k-mesh, 1 step): 4.6 min each on 16 vCPUs.", "Together these used 2.5 vCPU-hours."]}}